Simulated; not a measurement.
{"formula": "TiPdGe", "space_group": "P-62m", "property": "surface energy and work function", "of": {"face": "(0 0 0 1)", "terminations": ["Pd3Ge2, with Ti3Ge at 1.86 Å beneath it as cut", "Ti3Ge, with Pd3Ge2 at 1.86 Å beneath it as cut"]}, "method": {"name": "r²SCAN on a slab", "program": "dft", "known_error": "In our r²SCAN tests, work functions were 0.2 eV too low on average and up to 0.7 (37 faces of 16 crystals), and five elements' mean surface energies within 21% of measurement; compounds' are untested."}, "notes": ["The surface stress is rough: in our test on one face of a metal, it went from 0.8 to 1.9 N/m with the mesh and the thickness.", "The cut breaks 23.9 Ti–Pd (2.85 to 3.02 Å), 15.9 Ti–Ge (2.72 Å) and 8.0 Pd–Ge (2.53 Å) bonds per nm², for the two new faces together.", "The slab's two sides differ, so its energy and stress are their means, and any pair of numbers is in the order of the terminations.", "The slab is bare and stoichiometric. A learned potential (PET-OMat) chose its cut and starting positions, from which r²SCAN relaxed it, with its middle held. A reconstruction may have been missed, and no other thickness was tried.", "The remaining notes are on the crystal's structure and ground state.", "A real form can lie above another if it is made at high pressure or temperature. DFT can also misrank two forms, as r²SCAN puts rutile above anatase, and hcp Co above bcc."], "caution": "The crystal's structure or ground state is in some doubt; see the notes after the results.", "values": {"mean_surface_energy_J_per_m2": 2.04, "work_function_eV": [4.85, 4.11], "mean_tensile_surface_stress_averaged_over_directions_N_per_m": 1.8, "outer_atoms_move_out_from_slab_middle_A": [{"Pd": -0.12, "Ge": 0.04}, {"Ti": -0.19, "Ge": 0.37}]}, "structure": {"cell": {"a": 6.595, "c": 3.714}, "sites": [["Ti", "3f", 0.4118, 0, 0], ["Pd", "3g", 0.7404, 0, 0.5], ["Ge", "1a", 0, 0, 0], ["Ge", "2d", "1/3", "2/3", 0.5]], "relaxed_in": "r²SCAN", "starting_structure": "a measured one from the Crystallography Open Database", "slab": {"atoms": 27, "thickness_A": 11.1, "surface_cell": {"a": 6.6, "b": 6.6, "gamma": 120.0}}}, "ground_state": {"method": "r²SCAN", "program": "dft", "energy_above_hull_meV_per_atom": 30, "magnetic_order": "none"}, "notes_on_the_results": {"notes": ["The remaining notes are on the crystal's structure and ground state.", "The crystal lies 30 meV per atom above another structure of this formula, one from the Materials Project in space group Pnma."]}, "run_times": {"this_property": ["The learned potential PET-OMat, first guess at the structure, which DFT may not use (9 atoms): 9 s on 4 vCPUs (Intel Xeon).", "The learned potential PET-OMat, screening and relaxations of candidate slabs, 3 runs (at most 112 atoms): from 33 s (1 face) to 3.3 min (11 faces) on 16 vCPUs, summing to 5.2 min.", "r²SCAN relaxation in a fixed cell (45 atoms, 25 k-points, cell with vacuum, 7 steps): 92 s on 16 vCPUs (AMD EPYC).", "r²SCAN single point (45 atoms, 64 k-points, cell with vacuum): 6 s on one H100 GPU.", "r²SCAN single point, 2 runs (9 atoms): 83 s (1,728 k-points) and 3.0 min (1,620 k-points) on 4 vCPUs.", "r²SCAN relaxation in a fixed cell, 3 runs (cell with vacuum): from 29 s (27 atoms, 36 k-points, 5 steps) to 2.0 min (54 atoms, 30 k-points, 5 steps) on 16 vCPUs (AMD EPYC), summing to 3.5 min.", "r²SCAN single point, 4 runs: from 24 s (27 atoms, 81 k-points, cell with vacuum) to 2.1 min (54 atoms, 75 k-points, cell with vacuum) on 16 vCPUs (AMD EPYC), summing to 4.5 min.", "r²SCAN single point (9 atoms, 1,458 k-points): 33 s on 4 vCPUs (AMD EPYC).", "Together these used 4.3 vCPU-hours and 6 s of an H100.", "These runs were for 4 cuts of its faces together."]}}